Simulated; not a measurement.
{"series": "Layers of Ta*, on the faces of conductors", "what_changes": "the face", "about": "These values are gathered from the members' own records, and the series may have further members that aren't given here. A pair of members is compared in the methods that have both. The methods disagree on it if two put it in opposite orders, each by more than any stated margin, and it's otherwise too close to tell if one is within that margin. Signs are counted likewise. A percentage is null where the mean size is within the margin. Agreement between methods doesn't show that they're right.", "quantities": [{"quantity": "the rise in the mean energy of a copy from a lone one to 5 a nm², with the layer's energy taken as linear between the calculated counts, in eV", "methods_and_checks": ["Plane-wave PAW DFT. rev-vdW-DF2 made the structures and vibrations, from starts that learned potentials proposed, and r²SCAN+rVV10, optB88-vdW and RPBE are single points on those structures. optB88-vdW is close kin to rev-vdW-DF2, so their agreement shows little. RPBE has no dispersion, so it binds large fragments too weakly, to the slab and to each other. A star marks what is adsorbed. Energies are electronic, with no zero-point energy unless they say so. PET-MAD ran with D3 dispersion. Each layer is the lowest that was found with every copy whole and touching the slab, and with no atom of the slab over about 1.8 Å from its site. It has to repeat with the cell, so an order that doesn't fit is missed. Copies may not come within bonding distance, of about 1.25 single bonds, except by metal, Si or B atoms, or as bare P. Nothing here tests a layer against breaking up, or against a compound of the film. Against the 7 densest layers seen in vacuum on Ru and Rh, the mean absolute error was 0.10 of a layer (17% of the mean size) in rev-vdW-DF2, 0.14 (23%) in r²SCAN+rVV10, 0.10 (17%) in optB88-vdW and 0.08 (14%) in RPBE. Ours end where one more molecule binds by under 30 kT, partly at assumed temperatures, and Cl's and Br's were 56% and 31% too dense in rev-vdW-DF2, though slow sticking may limit the measured ones. Against 2 measured falls of binding with coverage on Ru, the mean absolute error was 0.18 eV (41% of the mean size) in rev-vdW-DF2, 0.15 (34%) in r²SCAN+rVV10, 0.18 (40%) in optB88-vdW and 0.07 (16%) in RPBE. So rev-vdW-DF2 met our pass mark (20% in the layers, and 0.2 eV and 50% in the falls). No measured case was of a large ligand, or on Mo or a compound."], "members": [{"member": "Al₃Ta(110)", "note": "Its own record lists doubts.", "rev-vdW-DF2": -0.95, "r²SCAN+rVV10": -1.07, "optB88-vdW": -0.92, "RPBE": -0.89}, {"member": "TaSi₂(10-12)", "note": "It includes a rebuilding of the face, and so isn't only the copies' effect on each other.", "rev-vdW-DF2": -0.46, "r²SCAN+rVV10": -0.43, "optB88-vdW": -0.53, "RPBE": -0.37}, {"member": "ε-TaN(10-11)", "note": "Its own record lists doubts.", "rev-vdW-DF2": -0.72, "r²SCAN+rVV10": -0.82, "optB88-vdW": -0.73, "RPBE": -0.8}], "agreement": {"margin": 0.03, "all methods but RPBE": {"on_each_member's_sign": {"agree": 3, "disagree": 0}, "on_each_pair's_order": {"agree": 3, "disagree": 0}}, "all methods": {"on_each_member's_sign": {"agree": 3, "disagree": 0}, "on_each_pair's_order": {"agree": 3, "disagree": 0}}, "r²SCAN+rVV10 against rev-vdW-DF2": {"on_each_member's_sign": {"agree": 3, "disagree": 0}, "on_each_pair's_order": {"agree": 3, "disagree": 0}, "mean_difference": -0.0633, "mean_absolute_difference_as_percent_of_the_mean_size": 11.7, "mean_absolute_difference_in_changes_between_members_as_percent_of_their_mean_size": 30.6}, "optB88-vdW against rev-vdW-DF2": {"on_each_member's_sign": {"agree": 3, "disagree": 0}, "on_each_pair's_order": {"agree": 3, "disagree": 0}, "mean_difference": -0.0167, "mean_absolute_difference_as_percent_of_the_mean_size": 5.2, "mean_absolute_difference_in_changes_between_members_as_percent_of_their_mean_size": 20.4}, "RPBE against rev-vdW-DF2": {"on_each_member's_sign": {"agree": 3, "disagree": 0}, "on_each_pair's_order": {"agree": 3, "disagree": 0}, "mean_difference": 0.0233, "mean_absolute_difference_as_percent_of_the_mean_size": 10.8, "mean_absolute_difference_in_changes_between_members_as_percent_of_their_mean_size": 34.7}}}]}